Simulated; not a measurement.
{"material": "amorphous Ta₀.₈Zr₀.₂O₂.₄ on SiGe₃", "family": "amorphous insulators on silicon, germanium and other cubic channels", "design": {"channel": "SiGe3", "host": "Ta", "guest": "Zr", "share": 0.2, "nitrogen": 0}, "what": "one cell of amorphous Ta₀.₈Zr₀.₂O₂.₄", "formula": "Ta24Zr6O72", "method": "Quenched from the melt with the learned potential PET-MAD, which also gave the vibrations, and relaxed with its cell in r²SCAN (our DFT code). The gap with vibrations is from one snapshot, so its difference from the gap at rest is noisy. A gap is at Γ. It passes over one filled level for every 20 anions, and up to as many empty ones that are spread over fewer than ten atoms. The optical permittivity is from r²SCAN in VASP.", "check_against_measurements": {"summary": "This method failed its check, against internal photoemission from one group on 12 channels and photoemission from seven groups on silicon. Between channels, a change in the insulator's conduction edge over the channel's valence edge was 0.68 eV off (root mean square), where 0.5 was allowed and predicting no change gives 0.70. A change of insulator was 0.69 eV off for electrons, against 0.64, and 0.87 for holes, against 0.92. Without silica, both were about twice as far off as predicting no change. Against internal photoemission, the conduction edges of insulators other than silica lay 0.5 eV too low on silicon, on average, and 0.5 eV too high on germanium. Barriers for holes were 0.7 eV too high on average, and Al₂O₃'s and HfO₂'s on silicon 0.9 to 2.3 eV too high. Nine of the alloy channels weren't compared, SiGe among them. The channel's gap, which the barrier for electrons subtracts, is unchecked, as are the density, the permittivity and the bonds.", "properties": {}}, "caveats": ["By our own rule, a cell is partly crystallised if its cations' strongest Bragg peak is over half a perfect crystal's. Glassy ones have 0.15 to 0.4 of it, and some lie between.", "The hybrid's gaps of these glasses can miss those of real films by about 2 eV either way. Silica's is 9.9 eV against a measured 8.9 (Afanas'ev and Stesmans, 2000)."], "quench_ps": 13.8, "partly_crystallised": false, "density_g_cm3": 6.563, "optical_permittivity_zz": 4.04, "gap_ev": {"r2scan": 3.932, "hse06": 4.988, "dielectric_dependent_pbe0": 5.733, "dielectric_dependent_pbe0_with_vibrations": 5.584}, "cations": {"Ta": {"anions_around": 5.583, "median_bond_angstrom": 1.957}, "Zr": {"anions_around": 6.5, "median_bond_angstrom": 2.141}}, "largest_force_left_ev_angstrom": 0.044, "structure_from_learned_potential": {"lattice_angstrom": [[11.525, 0.0, 0.0], [0.0, 11.525, 0.0], [0.0, 0.0, 11.525]], "sites_fractional": [["O", 0.0547, 0.9302, 0.893], ["O", 0.9388, 0.1522, 0.8933], ["O", 0.8258, 0.0319, 0.2736], ["O", 0.3074, 0.9476, 0.6093], ["Ta", 0.7843, 0.6562, 0.7647], ["Zr", 0.2089, 0.9588, 0.0104], ["O", 0.0818, 0.586, 0.5959], ["Ta", 0.1597, 0.6583, 0.1243], ["O", 0.8173, 0.876, 0.083], ["O", 0.9474, 0.7009, 0.7501], ["Ta", 0.024, 0.3787, 0.2129], ["O", 0.8398, 0.7004, 0.9257], ["O", 0.1186, 0.495, 0.1152], ["O", 0.5631, 0.7323, 0.0296], ["O", 0.6822, 0.1243, 0.7756], ["Ta", 0.1099, 0.4303, 0.9394], ["Ta", 0.9961, 0.0315, 0.7639], ["Ta", 0.8284, 0.7372, 0.3858], ["O", 0.4027, 0.3163, 0.1559], ["Ta", 0.4607, 0.2057, 0.2573], ["O", 0.1442, 0.7883, 0.4849], ["O", 0.8479, 0.365, 0.1453], ["O", 0.7353, 0.3053, 0.9123], ["Ta", 0.9237, 0.9299, 0.1888], ["O", 0.5614, 0.3697, 0.719], ["O", 0.5019, 0.9471, 0.7168], ["O", 0.7762, 0.5664, 0.6268], ["O", 0.2942, 0.9366, 0.8552], ["O", 0.3859, 0.7896, 0.3492], ["O", 0.7002, 0.5422, 0.8454], ["O", 0.188, 0.7816, 0.0058], ["O", 0.5785, 0.9307, 0.2441], ["O", 0.7891, 0.6873, 0.2227], ["Ta", 0.7653, 0.4476, 0.5127], ["O", 0.6823, 0.7766, 0.7447], ["O", 0.0457, 0.2985, 0.0607], ["O", 0.4944, 0.9886, 0.4454], ["O", 0.3436, 0.9028, 0.1234], ["O", 0.7428, 0.378, 0.3381], ["O", 0.3259, 0.6251, 0.0791], ["O", 0.3493, 0.3816, 0.6346], ["Ta", 0.2361, 0.2564, 0.7033], ["Ta", 0.7492, 0.1586, 0.6169], ["Ta", 0.1008, 0.4542, 0.4933], ["O", 0.1367, 0.3244, 0.5732], ["O", 0.2628, 0.125, 0.035], ["O", 0.1871, 0.6964, 0.2734], ["Zr", 0.7342, 0.7192, 0.0601], ["O", 0.3463, 0.7266, 0.5876], ["Ta", 0.4388, 0.6502, 0.9696], ["Zr", 0.0288, 0.7501, 0.9127], ["O", 0.3618, 0.0791, 0.2849], ["O", 0.6321, 0.9697, 0.9253], ["O", 0.6178, 0.1625, 0.287], ["O", 0.9443, 0.5225, 0.2558], ["O", 0.3331, 0.2247, 0.831], ["O", 0.1139, 0.5895, 0.9121], ["O", 0.5224, 0.2757, 0.9359], ["Ta", 0.3607, 0.2466, 0.999], ["Ta", 0.6067, 0.404, 0.8616], ["O", 0.1677, 0.7665, 0.7455], ["O", 0.4026, 0.7216, 0.8304], ["O", 0.1263, 0.3956, 0.3359], ["Ta", 0.0491, 0.7494, 0.6154], ["O", 0.0225, 0.9145, 0.6526], ["O", 0.501, 0.1317, 0.088], ["O", 0.5939, 0.4332, 0.5089], ["O", 0.8388, 0.9483, 0.7928], ["Ta", 0.4214, 0.9235, 0.2613], ["O", 0.4394, 0.2876, 0.3993], ["O", 0.1518, 0.3695, 0.7953], ["O", 0.0057, 0.7152, 0.0871], ["O", 0.7537, 0.5837, 0.3957], ["O", 0.7015, 0.5396, 0.0979], ["O", 0.9077, 0.7341, 0.5259], ["O", 0.7659, 0.1544, 0.4475], ["Zr", 0.7978, 0.2168, 0.2635], ["O", 0.8998, 0.125, 0.6595], ["O", 0.2616, 0.3735, 0.989], ["Ta", 0.7829, 0.5081, 0.2339], ["O", 0.9675, 0.2385, 0.2814], ["Zr", 0.6351, 0.1367, 0.9776], ["O", 0.1299, 0.1273, 0.7328], ["O", 0.345, 0.1705, 0.5954], ["O", 0.7688, 0.3235, 0.6185], ["O", 0.6934, 0.9956, 0.5891], ["O", 0.7767, 0.1663, 0.083], ["Ta", 0.276, 0.7036, 0.4432], ["Ta", 0.8884, 0.2729, 0.9813], ["Zr", 0.6676, 0.0093, 0.3951], ["Ta", 0.4431, 0.0371, 0.5926], ["O", 0.9329, 0.4407, 0.4829], ["Ta", 0.6795, 0.9505, 0.7694], ["O", 0.0619, 0.9798, 0.1261], ["O", 0.9493, 0.8231, 0.3085], ["O", 0.2453, 0.5455, 0.4497], ["O", 0.488, 0.5031, 0.9303], ["O", 0.9434, 0.4094, 0.9058], ["Ta", 0.3174, 0.8327, 0.7331], ["O", 0.7167, 0.8416, 0.4117], ["Ta", 0.4792, 0.3261, 0.5592], ["O", 0.5607, 0.1792, 0.5851]]}, "structure_after_r2scan": {"lattice_angstrom": [[11.466, -0.183, 0.106], [-0.183, 11.603, -0.205], [0.106, -0.205, 11.497]], "sites_fractional": [["O", 0.0558, 0.9393, 0.888], ["O", 0.9379, 0.1559, 0.8881], ["O", 0.8258, 0.0177, 0.2608], ["O", 0.3098, 0.9548, 0.6114], ["Ta", 0.7852, 0.6551, 0.7692], ["Zr", 0.2124, 0.9676, 0.013], ["O", 0.0889, 0.5929, 0.5924], ["Ta", 0.1517, 0.6712, 0.1215], ["O", 0.8028, 0.8569, 0.0798], ["O", 0.9459, 0.7134, 0.7472], ["Ta", 0.0219, 0.3825, 0.2134], ["O", 0.8507, 0.6872, 0.9288], ["O", 0.1007, 0.5108, 0.112], ["O", 0.562, 0.7205, 0.0287], ["O", 0.6819, 0.1196, 0.7722], ["Ta", 0.1006, 0.4414, 0.9374], ["Ta", 0.9985, 0.0359, 0.7619], ["Ta", 0.8262, 0.7303, 0.3866], ["O", 0.4062, 0.3115, 0.1613], ["Ta", 0.4668, 0.2009, 0.2574], ["O", 0.1492, 0.7935, 0.4812], ["O", 0.8451, 0.3586, 0.1471], ["O", 0.7309, 0.3049, 0.9176], ["Ta", 0.9244, 0.906, 0.1767], ["O", 0.5653, 0.3596, 0.7296], ["O", 0.4979, 0.9369, 0.714], ["O", 0.7842, 0.5568, 0.6366], ["O", 0.2976, 0.9467, 0.8566], ["O", 0.3875, 0.7869, 0.3386], ["O", 0.6903, 0.55, 0.8588], ["O", 0.1838, 0.7923, 0.0008], ["O", 0.5811, 0.9232, 0.239], ["O", 0.7859, 0.6721, 0.2232], ["Ta", 0.7727, 0.441, 0.5143], ["O", 0.6845, 0.7717, 0.7463], ["O", 0.0428, 0.3062, 0.0555], ["O", 0.4929, 0.9821, 0.4408], ["O", 0.3425, 0.9098, 0.1221], ["O", 0.7489, 0.3654, 0.3466], ["O", 0.3152, 0.6366, 0.0719], ["O", 0.3552, 0.3859, 0.6359], ["Ta", 0.2397, 0.2651, 0.7012], ["Ta", 0.753, 0.1529, 0.6141], ["Ta", 0.1096, 0.4579, 0.4926], ["O", 0.1445, 0.3306, 0.5706], ["O", 0.2616, 0.1383, 0.0383], ["O", 0.182, 0.7003, 0.2716], ["Zr", 0.7307, 0.6942, 0.0586], ["O", 0.3517, 0.7364, 0.5826], ["Ta", 0.4323, 0.6491, 0.9618], ["Zr", 0.0294, 0.7613, 0.9069], ["O", 0.3642, 0.0783, 0.2907], ["O", 0.6232, 0.9687, 0.92], ["O", 0.6217, 0.1569, 0.2977], ["O", 0.9379, 0.5192, 0.2632], ["O", 0.3275, 0.2432, 0.8344], ["O", 0.1038, 0.6004, 0.9146], ["O", 0.5172, 0.276, 0.9505], ["Ta", 0.3484, 0.2688, 0.0026], ["Ta", 0.6036, 0.4036, 0.8725], ["O", 0.1687, 0.7752, 0.7422], ["O", 0.4003, 0.7273, 0.8288], ["O", 0.13, 0.4041, 0.3296], ["Ta", 0.0514, 0.7561, 0.611], ["O", 0.0254, 0.9186, 0.6474], ["O", 0.5176, 0.1235, 0.1036], ["O", 0.6008, 0.4319, 0.5207], ["O", 0.8377, 0.9501, 0.7908], ["Ta", 0.4237, 0.9239, 0.2598], ["O", 0.4471, 0.2882, 0.4027], ["O", 0.1537, 0.3795, 0.7958], ["O", 0.001, 0.7461, 0.0966], ["O", 0.751, 0.5742, 0.4013], ["O", 0.6902, 0.5181, 0.104], ["O", 0.9087, 0.7303, 0.5243], ["O", 0.777, 0.137, 0.4447], ["Zr", 0.8025, 0.2, 0.2628], ["O", 0.9016, 0.1198, 0.656], ["O", 0.2516, 0.3911, 0.9984], ["Ta", 0.7757, 0.4952, 0.2392], ["O", 0.9699, 0.2409, 0.2785], ["Zr", 0.6319, 0.1353, 0.977], ["O", 0.1308, 0.1358, 0.7287], ["O", 0.3574, 0.1721, 0.6052], ["O", 0.7754, 0.3157, 0.6136], ["O", 0.6825, 0.9903, 0.5865], ["O", 0.7779, 0.1609, 0.0779], ["Ta", 0.2804, 0.7074, 0.4405], ["Ta", 0.8845, 0.2736, 0.9813], ["Zr", 0.6708, 0.9967, 0.3894], ["Ta", 0.4536, 0.0359, 0.5929], ["O", 0.9411, 0.4409, 0.4839], ["Ta", 0.6788, 0.946, 0.7672], ["O", 0.0581, 0.9805, 0.1222], ["O", 0.9438, 0.8227, 0.3128], ["O", 0.2552, 0.5489, 0.4429], ["O", 0.4716, 0.4977, 0.9256], ["O", 0.9369, 0.4125, 0.9063], ["Ta", 0.3245, 0.8416, 0.7328], ["O", 0.7122, 0.8306, 0.4132], ["Ta", 0.4846, 0.3221, 0.5624], ["O", 0.569, 0.1774, 0.5796]]}, "run_times": ["r²SCAN and HSE06 on the channel's crystal in our DFT code (8 atoms): 227 s on 16 vCPUs (AMD EPYC).", "melt, quench and vibrations of the glass with PET-MAD, 6 runs (102 atoms): 1,715 to 2,335 s each on 4 vCPUs (AMD EPYC).", "r²SCAN relaxation of the glass in our DFT code, 6 runs (102 atoms): 155 to 706 s each on 16 vCPUs (AMD EPYC, Intel Xeon).", "levels of the glass in our DFT code, once with HSE06 and twice with dielectric-dependent PBE0, 6 runs (102 atoms): 249 to 494 s each on 16 vCPUs (AMD EPYC, Intel Xeon).", "melt and quench of the insulator on the channel with PET-MAD, 10 runs (223 atoms): 534 to 1,314 s each on 16 vCPUs (AMD EPYC, Intel Xeon).", "r²SCAN relaxation of the stack in our DFT code, 10 runs (223 atoms): 188 to 430 s each on 16 vCPUs (AMD EPYC, Intel Xeon)."]}